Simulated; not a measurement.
{"formula": "Tl2SeS2", "space_group": "Cmc2_1", "property": "band gap", "method": {"name": "HSE06, without phonons or spin–orbit coupling, but for the values that name the coupling", "program": "dft", "known_error": "In our tests on 150 semiconductors to which it gave 1 to 4 eV, HSE06 missed the measured gap by 0.3 eV on average, and was up to about 1 eV too narrow in ionic ones."}, "notes": ["HSE06's band edges were sought on its k-mesh, at points where the ground state's bands lie at or near their edges, and where its own levels pointed to a narrower gap. So a place that symmetry doesn't fix is usually taken from those bands, and is only rough.", "The change that spin–orbit coupling makes to the gap is from HSE06 made self-consistent with it.", "In our tests on 16 gaps under 4 eV, HSE06 with the coupling was 0.2 eV narrower than measured on average, and it can be 1 eV narrower in an ionic crystal.", "Coordinates of k are in the reciprocal axes of the conventional cell."], "values": {"band_gap_eV": 1.21, "gap_type": "indirect", "valence_top_at": "near k = (0, 1, 0.39)", "conduction_bottom_at": "zone-boundary point k = (0, 1, 0)", "least_direct_gap_eV": 1.37, "least_direct_gap_at": "zone-boundary point k = (0, 1, 0)", "band_gap_with_spin_orbit_eV": 1.11, "least_direct_gap_with_spin_orbit_eV": 1.28}, "structure": {"cell": {"a": 7.117, "b": 10.297, "c": 7.334}, "sites": [["Tl", "4a", 0, 0.072, 0], ["Tl", "4a", 0, 0.4021, 0.1883], ["Se", "4a", 0, 0.278, 0.6314], ["S", "8b", 0.2428, 0.3291, 0.8121]], "relaxed_in": "r²SCAN+rVV10", "starting_structure": "a calculated one, made by putting other elements into a structure from the Materials Project or the Crystallography Open Database and relaxing it with the learned potential PET-OMat"}, "ground_state": {"method": "r²SCAN+rVV10", "program": "dft", "energy_above_hull_meV_per_atom": 29, "band_gap_eV": 0.78, "band_gap_with_spin_orbit_eV": 0.69, "magnetic_order": "none"}, "run_times": {"this_property": ["HSE06 single point with band energies, 2 runs (10 atoms): 22 s (3×3×3 k-mesh, bands at 3 k-points) and 49 s (64 k-points, bands at 4 k-points) on 16 vCPUs (Intel Xeon).", "HSE06+SOC single point with band energies (10 atoms, 3×3×3 k-mesh, bands at 3 k-points): 2.1 min on 16 vCPUs (Intel Xeon).", "Together these used 52 vCPU-minutes."]}}